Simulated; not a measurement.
{"formula": "AgCd2GaSe4", "space_group": "Pm", "property": "relaxed structure and formation energy", "method": {"name": "r²SCAN+rVV10", "program": "dft", "known_error": "On compounds with a large volume per atom in our tests, it missed measured formation enthalpies by 0.06 eV per atom and volumes by 1.7% on average. Its competing phases and elements may have used any of our builds. Put on one zero, their energies agreed within 0.13 meV per atom in nine of ten, but about one magnetic run in fifty ended in another state."}, "notes": ["A learned potential took the relaxation's first steps, and DFT finished it. No distortion of lower symmetry was looked for, except any that an order of spins or orbitals brings, so the crystal may be unstable against one.", "The hull is built from a list of measured and predicted phases of these elements, in the same method. Most of those were relaxed by a learned potential and then loosely by DFT, which in a few left the potential's cell as it was.", "In our tests the cohesive energies of 22 transition metals missed by 0.4 eV per atom on average, and a compound carries its elements' errors in proportion.", "A label such as Cd1 counts that element's sites, in the structure's order.", "The formation energy is relative to fcc Ag, hcp Cd, α-Ga and trigonal Se.", "The relaxed crystal is itself among the listed phases, one from the Materials Project.", "r²SCAN+rVV10 puts Cu's and Ag's filled d levels too high, so such a compound's gap is typically 0.6 to 1.1 eV too narrow, and can close."], "caution": "Some of these results are doubtful; see the notes after them.", "values": {"formation_energy_eV_per_atom": -0.541, "energy_above_hull_meV_per_atom": 80, "cohesive_energy_eV_per_atom": 3.0, "band_gap_eV": 0.0, "states_at_fermi_level_per_eV_per_atom": 0.06, "unenhanced_sommerfeld_coefficient_mJ_per_K2_per_mol_of_atoms": 0.13, "density_g_per_cm3": 5.57, "volume_Å3_per_atom": 26.76, "magnetic_order": "none", "dimensions_of_bonding": 3, "is_polar": true, "nearest_neighbours_Å": {"Ga–Se": 2.38, "Cd–Se": 2.53, "Ag–Se": 2.56}, "neighbours": {"Ag": "4 Se (2 at 2.56, 1 at 2.60 and 1 at 2.61 Å) [AgSe₄ tetrahedron]", "Cd1": "4 Se (1 at 2.53, 2 at 2.63 and 1 at 2.77 Å) [CdSe₄ tetrahedron, angles 104 to 113°]", "Cd2": "4 Se (1 at 2.55, 2 at 2.67 and 1 at 2.85 Å) [CdSe₄ tetrahedron, uneven bonds, angles 102 to 114°]", "Ga": "4 Se (1 at 2.38, 1 at 2.40 and 2 at 2.55 Å) [GaSe₄ tetrahedron]", "Se1 and Se2": "1 Ga at 2.38 to 2.40 Å, 1 Ag at 2.60 to 2.61 Å and 2 Cd at 2.63 to 2.67 Å", "Se3": "2 Cd at 2.53 and 2.55 Å and 2 Ag at 2.56 Å", "Se4": "2 Ga at 2.55 Å and 2 Cd at 2.77 and 2.85 Å"}, "lowest_mixture_of_other_formulas": [{"formula": "CdSe", "space_group": "P6_3mc", "share_of_atoms": 0.5, "formation_energy_eV_per_atom": -0.726, "structure_is_from": "the Materials Project"}, {"formula": "AgGaSe2", "space_group": "I-42d", "share_of_atoms": 0.5, "formation_energy_eV_per_atom": -0.515, "structure_is_from": "the Materials Project"}], "energy_above_that_mixture_meV_per_atom": 80}, "measured": ["Measured on AgCd2GaSe4 (phase not stated): band gap 1.7 eV (293 K, approximate value).", "Measured on Cd2GaAgSe4 (Pmn21): band gap 1.7 eV (293 K, optical absorption edge).", "Measured on AgCd2GaSe4 (phase not stated): band gap 1.74 eV (77 K, approximate value).", "Measured on AgCd2GaSe4 (orthorhombic wurtzite superstructure): density 5.763 g/cm³ (calculated from lattice parameters)."], "structure": {"cell": {"a": 6.955, "b": 4.15, "c": 7.418, "beta": 90.74}, "sites": [["Ag", "1a", 0, 0, 0], ["Cd", "1b", 0.0236, 0.5, 0.4978], ["Cd", "1b", 0.4805, 0.5, 0.8529], ["Ga", "1a", 0.4998, 0, 0.3322], ["Se", "1a", 0.1573, 0, 0.3217], ["Se", "1a", 0.6291, 0, 0.0341], ["Se", "1b", 0.1146, 0.5, 0.8296], ["Se", "1b", 0.6249, 0.5, 0.4947]], "relaxed_in": "r²SCAN+rVV10", "before_relaxation": {"source": "a calculated one from the Materials Project", "space_group": "Pm", "cell": {"a": 7.054, "b": 4.284, "c": 7.52, "beta": 90.35}, "sites": [["Ag", "1a", 0, 0, 0], ["Cd", "1b", 0.0077, 0.5, 0.5041], ["Cd", "1b", 0.4767, 0.5, 0.8541], ["Ga", "1a", 0.4847, 0, 0.3311], ["Se", "1a", 0.1404, 0, 0.3292], ["Se", "1a", 0.6221, 0, 0.033], ["Se", "1b", 0.108, 0.5, 0.8354], ["Se", "1b", 0.61, 0.5, 0.4917]]}}, "notes_on_the_results": {"notes": ["The states at the Fermi level are averaged over about 0.1 eV. Its bands overlap so little that this average may be what gives it most of them, so they and the Sommerfeld coefficient are only rough.", "Through its 4 Se, Ag shares corners with 2 Ag (Ag–Se–Ag 108°), 8 Cd and 2 Ga. Through its 4 Se, each Cd shares corners with 4 Ag, 4 Cd (Cd–Se–Cd 102 to 111°) and 4 Ga. Through its 4 Se, Ga shares corners with 2 Ag, 8 Cd and 2 Ga (Ga–Se–Ga 109°).", "Another structure of this formula, one from Alexandria in space group I-42m, lies 78 meV per atom below the crystal. That structure has a formation energy of −0.619 eV per atom and 26.4 Å³ per atom, and is listed with 8 atoms in its primitive cell. On its own mesh of k-points, that structure's gap is 0.9 eV in r²SCAN+rVV10 (a full calculation, which looks between those k-points, may find it up to 1 eV narrower, or closed).", "No lower state came from starting with parallel spins.", "Any gap is under 0.05 eV, as the valence and conduction bands touch or nearly do. They are at most 0.01 eV apart."]}, "run_times": {"relaxation_and_ground_state": ["The learned potential PET-MAD, first guess at the structure, which DFT may not use (8 atoms): 10 s on 4 vCPUs (Intel Xeon).", "r²SCAN+rVV10 single point, 2 runs (8 atoms): 19 s (168 k-points, light settings) and 24 s (48 k-points, spin-polarised) on 4 vCPUs (AMD EPYC).", "r²SCAN+rVV10 single point, 3 runs (8 atoms): from 11 s (168 k-points, spin-polarised, light settings) to 22 s (400 k-points) on 16 vCPUs (AMD EPYC), summing to 46 s.", "r²SCAN+rVV10 relaxation (8 atoms, 180 k-points, 7 steps): 18 s on 16 vCPUs (AMD EPYC).", "r²SCAN+rVV10 single point with band energies, 3 runs (8 atoms, 216 k-points): from 15 s (bands at 55 k-points) to 23 s (bands at 304 k-points) on 16 vCPUs (AMD EPYC), summing to 54 s.", "Together these used 35 vCPU-minutes."]}}